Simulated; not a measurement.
{"formula": "C26H28Cl2N4O2RuS2", "space_group": "C2", "property": "relaxed structure and formation energy", "method": {"name": "r²SCAN+rVV10", "program": "dft", "known_error": "On molecular and organic crystals with hydrogen in our tests, none with a Hubbard U, it put 14 formation energies 0.1 eV per atom below their measured enthalpies, and made volumes 5% too small, on average. Its competing phases and elements may have used any of our builds. Put on one zero, their energies agreed within 0.13 meV per atom in nine of ten, but about one magnetic run in fifty ended in another state."}, "notes": ["The hull is built from a list of measured and predicted phases of these elements, in the same method. Most of those were relaxed by a learned potential and then loosely by DFT, which in a few left the potential's cell as it was.", "In our tests the cohesive energies of 22 transition metals missed by 0.4 eV per atom on average, and a compound carries its elements' errors in proportion.", "The formation energy leaves out zero-point energy, which matters with so much hydrogen.", "The cohesive energy is relative to free atoms, and not to free molecules.", "An organic compound can lie far above the hull and still keep, since its bonds change only over high barriers.", "The groups are judged by their atoms' distances, and leave out bonds to metals.", "A label such as N1 counts that element's sites, in the structure's order.", "Our list of phases has no other structure of this formula, so none was compared.", "In a crystal of molecules, the gap in r²SCAN+rVV10 was typically 35 to 45% narrower than by G₀W₀ in our tests."], "values": {"formation_energy_eV_per_atom": -0.096, "energy_above_hull_meV_per_atom": 263, "cohesive_energy_eV_per_atom": 4.81, "band_gap_eV": 2.36, "gap_is_direct": false, "least_direct_gap_eV": 2.43, "density_g_per_cm3": 1.7, "volume_Å3_per_atom": 9.98, "magnetic_order": "none", "covalent_groups_of_non_metals_per_formula_unit": {"C11H8ClN2": 2, "C2H6OS": 2}, "dimensions_of_bonding": 0, "is_polar": true, "nearest_neighbours_Å": {"H–C": 1.08, "N–C": 1.32, "C–C": 1.39, "O–S": 1.49, "C–Cl": 1.74, "N–Ru": 2.08}, "neighbours": {"N1 and N2": "2 C at 1.32 to 1.40 Å (107 to 119° apart) and 1 Ru at 2.08 to 2.15 Å", "H1, H2, H3, H4, H5, H6, H7, H8, H9, H10, H11, H12, H13 and H14": "1 C at 1.08 to 1.09 Å", "Ru": "4 N (2 at 2.08 and 2 at 2.15 Å) and 2 S at 2.23 Å [RuN₄S₂ octahedron, angles 77 to 97°]", "C1, C3, C5, C9, C12 and C13": "1 H at 1.08 Å and 2 C at 1.39 to 1.41 Å (C–C–C 106 to 121°)", "C2 and C10": "2 C at 1.40 to 1.41 Å and 1 N at 1.38 to 1.40 Å", "C4 and C6": "3 H at 1.09 Å and 1 S at 1.79 Å", "C7 and C11": "1 H at 1.08 to 1.09 Å, 1 N at 1.32 to 1.34 Å and 1 C at 1.40 to 1.41 Å (N–C–C 110 to 119°)", "C8": "2 C at 1.39 Å (122° apart) and 1 Cl at 1.74 Å", "O": "1 S at 1.49 Å", "S": "1 O at 1.49 Å, 2 C at 1.79 Å and 1 Ru at 2.23 Å", "Cl": "1 C at 1.74 Å"}, "lowest_mixture_of_other_formulas": [{"formula": "C", "share_of_atoms": 0.361}, {"formula": "NH3·H2O", "space_group": "Pbca", "share_of_atoms": 0.215, "formation_energy_eV_per_atom": -0.675}, {"formula": "CH4", "space_group": "I-43m", "share_of_atoms": 0.192, "formation_energy_eV_per_atom": -0.258, "structure_is_from": "the Materials Project"}, {"formula": "NH4Cl", "space_group": "P-43m", "share_of_atoms": 0.185, "formation_energy_eV_per_atom": -0.706, "structure_is_from": "the Materials Project"}, {"formula": "RuS2", "space_group": "Pa-3", "share_of_atoms": 0.046, "formation_energy_eV_per_atom": -0.74, "structure_is_from": "the Materials Project"}], "energy_above_that_mixture_meV_per_atom": 263}, "structure": {"cell": {"a": 15.641, "b": 10.202, "c": 8.16, "beta": 94.87}, "sites": [["N", "4c", 0.0313, 0, 0.1653], ["N", "4c", 0.1323, 0.1458, 0.9949], ["H", "4c", 0.0347, 0.7369, 0.1844], ["H", "4c", 0.0508, 0.1618, 0.4154], ["H", "4c", 0.061, 0.5993, 0.6617], ["H", "4c", 0.0692, 0.4895, 0.0399], ["H", "4c", 0.0896, 0.3232, 0.4671], ["H", "4c", 0.1049, 0.0804, 0.6945], ["H", "4c", 0.1013, 0.5046, 0.2558], ["H", "4c", 0.1374, 0.8879, 0.253], ["H", "4c", 0.1465, 0.2176, 0.3355], ["H", "4c", 0.1567, 0.3957, 0.1277], ["H", "4c", 0.1617, 0.6989, 0.029], ["H", "4c", 0.1825, 0.2916, 0.849], ["H", "4c", 0.2011, 0.9428, 0.5401], ["H", "4c", 0.194, 0.4966, 0.8305], ["Ru", "2a", 0, 0.1607, 0], ["C", "4c", 0.016, 0.7825, 0.7528], ["C", "4c", 0.0261, 0.919, 0.7591], ["C", "4c", 0.0696, 0.7048, 0.667], ["C", "4c", 0.0841, 0.2472, 0.3726], ["C", "4c", 0.0948, 0.9755, 0.6855], ["C", "4c", 0.095, 0.4386, 0.1504], ["C", "4c", 0.1136, 0.9698, 0.1769], ["C", "4c", 0.1346, 0.7646, 0.5887], ["C", "4c", 0.149, 0.8987, 0.5999], ["C", "4c", 0.1696, 0.0483, 0.0953], ["C", "4c", 0.1964, 0.212, 0.934], ["C", "4c", 0.2237, 0.661, 0.0037], ["C", "4c", 0.2403, 0.5569, 0.9013], ["O", "4c", 0.0535, 0.379, 0.7419], ["S", "4c", 0.0218, 0.3114, 0.1966], ["Cl", "4c", 0.1983, 0.6706, 0.4685]], "relaxed_in": "r²SCAN+rVV10", "before_relaxation": {"source": "a measured one from the Crystallography Open Database", "space_group": "C2", "cell": {"a": 16.071, "b": 10.276, "c": 8.343, "beta": 95.28}, "sites": [["N", "4c", 0.0305, 0, 0.1617], ["N", "4c", 0.1288, 0.143, 0.9945], ["H", "4c", 0.0243, 0.7449, 0.1888], ["H", "4c", 0.0563, 0.1701, 0.4045], ["H", "4c", 0.0634, 0.6179, 0.67], ["H", "4c", 0.0722, 0.4811, 0.0542], ["H", "4c", 0.0871, 0.311, 0.4509], ["H", "4c", 0.099, 0.0663, 0.6933], ["H", "4c", 0.1022, 0.4943, 0.2377], ["H", "4c", 0.1296, 0.8982, 0.2344], ["H", "4c", 0.138, 0.2244, 0.3399], ["H", "4c", 0.1471, 0.3968, 0.13], ["H", "4c", 0.1787, 0.6816, 0.0312], ["H", "4c", 0.1848, 0.2762, 0.8614], ["H", "4c", 0.187, 0.9387, 0.5531], ["H", "4c", 0.2084, 0.4997, 0.8494], ["Ru", "2a", 0, 0.1583, 0], ["C", "4c", 0.0172, 0.7842, 0.7572], ["C", "4c", 0.0258, 0.9194, 0.7615], ["C", "4c", 0.0696, 0.7079, 0.6733], ["C", "4c", 0.083, 0.2465, 0.3674], ["C", "4c", 0.0909, 0.9767, 0.6869], ["C", "4c", 0.0944, 0.435, 0.1487], ["C", "4c", 0.11, 0.9695, 0.1736], ["C", "4c", 0.1312, 0.7677, 0.5948], ["C", "4c", 0.1437, 0.9006, 0.6031], ["C", "4c", 0.165, 0.0466, 0.0928], ["C", "4c", 0.1916, 0.2069, 0.933], ["C", "4c", 0.2311, 0.6537, 0.0071], ["C", "4c", 0.2474, 0.553, 0.9066], ["O", "4c", 0.0499, 0.3762, 0.7457], ["S", "4c", 0.023, 0.3094, 0.1943], ["Cl", "4c", 0.1944, 0.675, 0.479]]}}, "measured": ["Measured at an unlisted temperature: a = 16.071 Å, b = 10.276 Å, c = 8.343 Å and β = 95.28° (Chandra et al., New Journal of Chemistry, 2023; COD 7062253). The relaxed volume is 5.4% smaller. In the measured cell, the relaxed fractional coordinates put every atom but H within 0.14 Å of its measured place, and every H within 0.32 Å. A measured place of H is often rough, above all where it was found with X-rays, which hardly see H and put it too near the atom that it is bonded to."], "notes_on_the_results": {"notes": ["DFT reaches this structure both by itself and after a learned potential has taken the relaxation's first steps. No distortion of lower symmetry was looked for, except any that an order of spins or orbitals brings, so the crystal may be unstable against one.", "Its volume ends 5% smaller than in the measured structure from which it began. The calculation leaves out thermal and zero-point expansion.", "The strongest bonds, judged by their lengths, form separate RuC₂₆O₂N₄H₂₈S₂Cl₂ groups, and the shortest contact between those is H–H at 2.10 Å. Between atoms other than H it is C–C at 3.32 Å.", "The formation energy is relative to N₂ molecules, H₂ molecules, hcp Ru, graphite, O₂ molecules, orthorhombic S₈ and Cl₂ molecules.", "No moments survive from a start with parallel spins.", "The band gap is indirect, from a point near k = (0.2, 0, −0.3) to the zone-boundary point k = (1, 0, 0). The least direct gap lies at a point near k = (0.56, 0, −0.14). Here k is in the reciprocal axes of the conventional cell."]}, "run_times": {"relaxation_and_ground_state": ["The learned potential PET-MAD, first guess at the structure, which DFT may not use (65 atoms): 61 s on 4 vCPUs (AMD EPYC).", "r²SCAN+rVV10 single point, 2 runs (65 atoms, 18 k-points, spin-polarised): 23 to 39 s each on 16 vCPUs.", "r²SCAN+rVV10 relaxation, 4 runs (65 atoms): from 19 s (8 k-points, 8 steps) to 51 s (18 k-points, 13 steps) on 16 vCPUs, summing to 2.1 min.", "r²SCAN+rVV10 single point with band energies, 2 runs (65 atoms, 18 k-points): 23 s (bands at 45 k-points) and 46 s (bands at 17 k-points) on 16 vCPUs.", "Together these used 73 vCPU-minutes."]}}